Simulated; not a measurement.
{"formula": "Ni2Pd3Au", "space_group": "P4/mmm", "property": "plasma frequency and Fermi velocity", "method": {"name": "r²SCAN", "program": "The DFT code and BoltzTraP2 26.3.1", "known_error": "In our tests on 28 metals, its plasma frequencies missed the measured ones by 13% in the median and were mostly too high, most of all in the magnets Fe and FeSn, at 1.7 and 2.6 times the measured."}, "notes": ["BoltzTraP2 interpolated the bands from 225 irreducible k-points. The sums over the Fermi surface are at 300 K, without spin–orbit coupling. The plasma frequency is Drude's, unscreened. All electrons are taken to have one mean free path λ, which isn't calculated. Correlations that make electrons heavier are left out.", "These are the figures of the magnetic order that is given, and can change much with that order.", "The remaining notes are on the crystal's structure and ground state.", "r²SCAN can give a metal moments that are too large, or that the real one lacks, and can choose the wrong order."], "caution": "The crystal's structure or ground state is in some doubt; see the notes after the results.", "values": {"plasma_frequency_eV": 5.88, "rms_fermi_velocity_1e5_m_per_s": 4.41, "resistivity_times_mean_free_path_1e-16_ohm_m2": 8.66, "lowest_plasma_frequency_eV": 5.34, "highest_plasma_frequency_eV": 6.14, "resistivity_times_mean_free_path_along_best_axis_1e-16_ohm_m2": 7.71, "resistivity_times_mean_free_path_along_worst_axis_1e-16_ohm_m2": 11.5, "spin_polarisation_of_current_percent": 46}, "structure": {"cell": {"a": 2.773, "c": 10.941}, "sites": [["Ni", "2g", 0, 0, 0.1562], ["Pd", "1c", 0.5, 0.5, 0], ["Pd", "2h", 0.5, 0.5, 0.3079], ["Au", "1b", 0, 0, 0.5]], "relaxed_in": "r²SCAN", "starting_structure": "a calculated one from the Alexandria database"}, "ground_state": {"method": "r²SCAN", "program": "dft", "energy_above_hull_meV_per_atom": 39, "magnetic_order": "ferromagnetic", "kind_of_order_is_decided_in_this_method": false}, "notes_on_the_results": {"notes": ["The plasma frequency is 6.14 eV in the ab plane and 5.34 along c, with a root mean square of 5.88.", "The resistivity times λ is 7.71 × 10⁻¹⁶ Ω m² in the ab plane and 11.5 along c, with a harmonic mean of 8.66.", "The mean plasma frequency is 5.03 eV for the majority spin and 3.05 eV for the minority spin, which add in squares. In these sums the two spins have 0.13 and 0.82 states per eV and atom, with root-mean-square velocities of 10.2 and 2.46 × 10⁵ m/s. With one relaxation time, the current's spin polarisation is 46%, in favour of the majority spin.", "The remaining notes are on the crystal's structure and ground state.", "The magnetic order is undecided, since the lowest states are too close to rank with confidence."]}, "run_times": {"this_property": ["r²SCAN single point with band energies, 3 runs (6 atoms, 2,048 k-points, spin-polarised): from 17 s (bands at 98 k-points) to 23 s (bands at 320 k-points) on 16 vCPUs (AMD EPYC), summing to 63 s.", "BoltzTraP2, band interpolation and Boltzmann transport, 2 runs (6 atoms, 21 bands): 23 s (98 irreducible k-points) and 25 s (225 irreducible k-points) on 4 vCPUs (AMD EPYC).", "Together these used 20 vCPU-minutes."]}}